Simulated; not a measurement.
{"formula": "ZrMo", "space_group": "Imma", "property": "relaxed structure and formation energy", "method": {"name": "r²SCAN", "program": "dft", "known_error": "On alloys and other crystals with few anions or none in our tests, it missed measured formation enthalpies by 0.05 eV per atom and volumes by 1.5% on average. Its competing phases and elements may have used any of our builds. Put on one zero, their energies agreed within 0.13 meV per atom in nine of ten, but about one magnetic run in fifty ended in another state."}, "notes": ["A learned potential took the relaxation's first steps, and DFT finished it. No distortion of lower symmetry was looked for, except any that an order of spins or orbitals brings, so the crystal may be unstable against one.", "The hull is built from a list of measured and predicted phases of these elements, in the same method. Most of those were relaxed by a learned potential and then loosely by DFT, which in a few left the potential's cell as it was.", "In our tests the cohesive energies of 22 transition metals missed by 0.4 eV per atom on average, and a compound carries its elements' errors in proportion.", "The states at the Fermi level are averaged over about 0.1 eV.", "The formation energy is relative to ω-Zr (lower in r²SCAN than its usual form) and bcc Mo."], "structure": {"cell": {"a": 3.318, "b": 4.739, "c": 9.594}, "sites": [["Zr", "4e", 0, 0.25, 0.1153], ["Mo", "4e", 0, 0.25, 0.6451]], "relaxed_in": "r²SCAN", "before_relaxation": {"source": "a calculated one from the Alexandria database", "space_group": "Imma", "cell": {"a": 3.317, "b": 4.776, "c": 9.588}, "sites": [["Zr", "4e", 0, 0.25, 0.1155], ["Mo", "4e", 0, 0.25, 0.6441]]}}, "values": {"formation_energy_eV_per_atom": -0.014, "energy_above_hull_meV_per_atom": 84, "cohesive_energy_eV_per_atom": 5.67, "band_gap_eV": 0.0, "states_at_fermi_level_per_eV_per_atom": 0.91, "unenhanced_sommerfeld_coefficient_mJ_per_K2_per_mol_of_atoms": 2.16, "density_g_per_cm3": 8.24, "volume_Å3_per_atom": 18.85, "magnetic_order": "none", "dimensions_of_bonding": 3, "is_polar": false, "nearest_neighbours_Å": {"Mo–Mo": 2.61, "Zr–Mo": 2.91}, "neighbours": {"Zr": "8 Mo (4 at 2.91, 2 at 3.00 and 2 at 3.30 Å) and 6 Zr (2 at 3.07, 2 at 3.24 and 2 at 3.32 Å)", "Mo": "4 Mo (2 at 2.61 and 2 at 3.32 Å) and 8 Zr (4 at 2.91, 2 at 3.00 and 2 at 3.30 Å)"}, "lowest_mixture_of_other_formulas": [{"formula": "ZrMo2", "space_group": "Fd-3m", "share_of_atoms": 0.75, "formation_energy_eV_per_atom": -0.13, "structure_is_from": "the Materials Project"}, {"formula": "Zr", "share_of_atoms": 0.25}], "energy_above_that_mixture_meV_per_atom": 84}, "notes_on_the_results": {"notes": ["Another structure of this formula, one from the Materials Project in space group Cmmm, lies 158 meV per atom above the crystal.", "No lower state came from starting with parallel or opposed spins."]}, "run_times": {"relaxation_and_ground_state": ["The learned potential PET-MAD, first guess at the structure, which DFT may not use (4 atoms): 10 s on 4 vCPUs (Intel Xeon).", "r²SCAN single point, 16 runs: from 5 s (4 atoms, 120 k-points, spin-polarised) to 21 s (8 atoms, 240 k-points, spin-polarised, light settings) on 4 vCPUs (AMD EPYC), summing to 2.7 min.", "r²SCAN relaxation (4 atoms, 480 k-points, 6 steps): 10 s on 4 vCPUs (AMD EPYC).", "r²SCAN relaxation (4 atoms, 2,880 k-points, 7 steps): 16 s on 16 vCPUs (AMD EPYC).", "r²SCAN single point with band energies (4 atoms, 560 k-points, bands at 438 k-points): 15 s on 4 vCPUs (AMD EPYC).", "Together these used 17 vCPU-minutes."]}}